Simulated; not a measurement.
{"formula": "CsTmS2", "space_group": "P6_3/mmc", "property": "Bader charges", "method": {"name": "r²SCAN+rVV10, with Bader's analysis of the density", "program": "our DFT code", "known_error": "In our tests on ten compounds of lanthanides with 4f in the core, our DFT code's charge on the lanthanide was 0.03 to 0.08 e higher than VASP's, and no other element's differed by more."}, "notes": ["A Bader charge is not an oxidation state: in a salt it's usually smaller, and in an alloy it also counts how the atoms share the space.", "Our own script averages the atoms' charges, and gives any maximum of the density on a bond between two like atoms of a non-metal or metalloid to those atoms.", "The remaining notes are on the crystal's structure and ground state.", "Tm is calculated as trivalent, with its 4f electrons held in the core, so their moment and levels are left out. Its PAW file is pslibrary's, regenerated with an added f projector that was set by agreement with VASP.", "Tm's empty 4f level may really lie below the conduction band, and narrow the gap.", "The gap in r²SCAN+rVV10 is usually too narrow, unless a real 4f level lies inside it."], "values": {"mean_charges_e": {"Cs": 0.78, "Tm": 1.99, "S": -1.38}, "mean_basin_volumes_Å3": {"Cs": 34.0, "Tm": 14.6, "S": 30.9}}, "structure": {"cell": {"a": 3.995, "c": 15.97}, "sites": [["Cs", "2c", "1/3", "2/3", 0.25], ["Tm", "2a", 0, 0, 0], ["S", "4f", "1/3", "2/3", 0.5905]], "relaxed_in": "r²SCAN+rVV10", "starting_structure": "a calculated one from the Materials Project"}, "ground_state": {"method": "r²SCAN+rVV10", "program": "our DFT code", "energy_above_hull_meV_per_atom": 0, "magnetic_order_without_4f_moments": "none"}, "run_times": {"this_property": ["Our DFT code, r²SCAN+rVV10 single point with Bader charges (8 atoms, 300 k-points): 18 s on 4 vCPUs (AMD EPYC)."]}}